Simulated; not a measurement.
{"formula": "NbPd14Au", "space_group": "P4/mmm", "property": "Mössbauer parameters", "of": {"nucleus": "197Au"}, "method": {"name": "r²SCAN", "program": "dft", "known_error": "Those of linear gold(I) were 11 to 38% too small, and those of square-planar gold(III) up to 1.9 mm/s off, most of all where the measured one is near zero."}, "notes": ["Spin–orbit coupling is left out, which can move the gradients at and beside Au. In our tests it moved some heavy elements' by next to nothing, and Bi's in Bi₂Se₃ by over half."], "structure": {"cell": {"a": 5.608, "c": 7.729}, "sites": [["Nb", "1a", 0, 0, 0], ["Pd", "1b", 0, 0, 0.5], ["Pd", "1d", 0.5, 0.5, 0.5], ["Pd", "2e", 0, 0.5, 0.5], ["Pd", "2f", 0, 0.5, 0], ["Pd", "8r", 0.2452, 0.2452, 0.2467], ["Au", "1c", 0.5, 0.5, 0]], "relaxed_in": "r²SCAN", "starting_structure": "a calculated one from the Alexandria database"}, "values": {"sites": {"Au": {"isomer_shift_mm_per_s": null, "quadrupole_splitting_mm_per_s": 0.35, "Vzz_1e21_V_per_m2": 3.26, "asymmetry": 0, "Vzz_axis": "along c"}}}, "ground_state": {"method": "r²SCAN", "program": "dft", "energy_above_hull_meV_per_atom": 24, "magnetic_order": "none"}, "notes_on_the_results": {"notes": ["The parameters are for atoms at rest. Velocities are for the γ ray of 77.3 keV. The splitting has the sign of eQVzz, for the ground level's tabulated quadrupole moment Q of +547 mb (Stone, IAEA, INDC(NDS)-0833, 2021).", "At Au the isomer shift comes out as +1.16 mm/s.", "By Löwdin's projections in the DFT code, Au's d orbitals hold 9.69 electrons, and dxy + dx²−y² − (dxz + dyz)/2 − dz² is +0.01, with z along the axis of Vzz. These counts move charge from anions to cations, so they compare only between sites with like neighbours, and to about 0.03 electron. A positive imbalance makes Vzz more positive, but uneven p orbitals, which aren't counted, often outweigh it.", "The isomer shift is against a source in Pt, from the density at the nucleus by a straight line that is fitted to the measured shifts of 12 sites. It misses those by nearly a fifth of their range, so the shift isn't given as a value."]}, "run_times": {"this_property": ["r²SCAN single point with electric field gradients (16 atoms, 768 k-points): 1.8 min on 4 vCPUs (Intel Xeon).", "r²SCAN single point with electric field gradients on a coarser k-mesh as a check (16 atoms, 392 k-points): 56 s on 4 vCPUs (Intel Xeon).", "r²SCAN single point (16 atoms, 864 k-points): 56 s on 16 vCPUs (Intel Xeon).", "Together these used 26 vCPU-minutes."]}}